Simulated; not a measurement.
{"formula": "Ba6IrCu2", "space_group": "Pnnm", "property": "electric field gradients and quadrupole couplings", "method": {"name": "r²SCAN", "program": "dft", "known_error": "These runs use's own PAW data, which differ from the ground state's."}, "notes": ["The gradients are for atoms at rest. Vzz is the tensor's principal value of largest size. A coupling is the size of eQVzz/h, for the isotope's tabulated quadrupole moment Q (Stone, IAEA, INDC(NDS)-0833, 2021). A site's number counts its element's sites in the structure's order.", "Spin–orbit coupling is left out, which can move the gradients at and beside Ir. In our tests it moved some heavy elements' by next to nothing, and Bi's in Bi₂Se₃ by over half."], "caution": "Some of these results are doubtful; see the notes after them.", "structure": {"cell": {"a": 7.61, "b": 8.008, "c": 13.528}, "sites": [["Ba", "4g", 0.2199, 0.3168, 0], ["Ba", "8h", 0.2301, 0.841, 0.1591], ["Ir", "2a", 0, 0, 0], ["Cu", "4f", 0, 0.5, 0.1782]], "relaxed_in": "r²SCAN", "starting_structure": "a calculated one from the Alexandria database"}, "values": {"sites": {"Ba1": {"Vzz_1e21_V_per_m2": -1.86, "asymmetry": 0.0, "isotope": "137Ba", "quadrupole_coupling_size_MHz": 10.6, "highest_NQR_line_MHz": 5.3}, "Ba2": {"Vzz_1e21_V_per_m2": 5.39, "asymmetry": 0.61, "isotope": "137Ba", "quadrupole_coupling_size_MHz": 30.8, "highest_NQR_line_MHz": 16.3}, "Ir": {"Vzz_1e21_V_per_m2": 2.07, "asymmetry": 0.61, "Vzz_axis": "at 43° to its shortest bond (to Ba)", "isotope": "191Ir", "quadrupole_coupling_size_MHz": 40.8, "highest_NQR_line_MHz": 21.6}, "Cu": {"Vzz_1e21_V_per_m2": 1.01, "asymmetry": 0.13, "isotope": "63Cu", "quadrupole_coupling_size_MHz": 5.36, "highest_NQR_line_MHz": 2.69}}}, "ground_state": {"method": "r²SCAN", "program": "dft", "energy_above_hull_meV_per_atom": null, "magnetic_order": "none", "kind_of_order_is_decided_in_this_method": false}, "notes_on_the_results": {"notes": ["At Ir, a coarser mesh of k-points changes the gradient by 8%.", "By Löwdin's projections in the DFT code, Ir's d orbitals hold 8.34 electrons, and dxy + dx²−y² − (dxz + dyz)/2 − dz² is −0.01, with z along the axis of Vzz. These counts move charge from anions to cations, so they compare only between sites with like neighbours, and to about 0.03 electron. A positive imbalance makes Vzz more positive, but uneven p orbitals, which aren't counted, often outweigh it.", "The gradient at Ir is less sure than the known error says.", "At Ba1, Ba2 and Cu, a coarser mesh of k-points may change the gradient by up to a quarter, or by 0.04 × 10²¹ V/m² where it is small.", "The remaining notes are on the crystal's structure and ground state.", "We don't give the energy above the hull, which is in doubt."]}, "run_times": {"this_property": ["r²SCAN single point with electric field gradients (18 atoms, 224 k-points): 2.6 min on 4 vCPUs (Intel Xeon).", "r²SCAN single point with electric field gradients on a coarser k-mesh as a check (18 atoms, 120 k-points): 60 s on 4 vCPUs (Intel Xeon).", "r²SCAN single point (18 atoms, 120 k-points): 49 s on 16 vCPUs (Intel Xeon).", "Together these used 28 vCPU-minutes."]}}